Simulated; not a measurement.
{"formula": "LaFeO3", "space_group": "Imma", "property": "magnetic ordering temperature, exchange couplings and magnons", "method": {"name": "r²SCAN linear response, with a classical Monte Carlo", "program": "Our DFT code and UppASD 6.0.2", "known_error": "On insulators it came within a fifth of the measured ordering temperature for 10 of 16 in our first test, but within a quarter for only 3 of 11 in a second, where it gave 0.5 to 5 times the measured one."}, "notes": ["The spins are turned slightly, with all the electrons free to relax, and the energy is mapped on E = −Σ J e·e over pairs of unit vectors, so a positive J favours parallel spins.", "The magnons are from linear spin-wave theory without anisotropy.", "The response is on a k-mesh of 192 points, with 112 empty bands and a smearing of 0.05 eV.", "The response leaves out the U with which the crystal was relaxed.", "The Curie–Weiss temperature is much rougher than an ordering temperature, and can have the wrong sign where couplings compete.", "A coupling's neighbours are the number of such pairs that an atom of its first site has, on average.", "With the same couplings, quantum spins S would have mean-field and Curie–Weiss temperatures (S + 1)/S times as large as these classical ones.", "For Cr, Mn, Fe and Ni, r²SCAN's couplings are about 1.1 to 1.7 times too strong (judging by Alaei et al., arXiv:2504.15764). Classical spins order too low, which partly hides that in the temperature.", "The remaining notes are on the crystal's structure and ground state.", "In our tests on oxides, the gap in r²SCAN with a U missed measured ones by 0.5 eV on average, and was about as often too wide as too narrow.", "r²SCAN+U can choose the wrong magnetic order, or give one to a crystal that really has none."], "structure": {"cell": {"a": 5.538, "b": 7.853, "c": 5.597}, "sites": [["La", "4e", 0, 0.25, 0.4915], ["Fe", "4a", 0, 0, 0], ["O", "4e", 0, 0.25, 0.9167], ["O", "8g", 0.25, 0.0458, 0.25]], "relaxed_in": "r²SCAN+U (U = 2.5 eV on Fe)", "starting_structure": "a calculated one from the Open Quantum Materials Database"}, "values": {"neel_temperature_K": 686, "mean_field_temperature_K": 925, "curie_weiss_temperature_K": -853, "model_keeps_the_order": true, "magnon_bandwidth_meV": 107, "fastest_magnon_speed_km_per_s": 38, "mean_spins_with_what_they_induce_μB": {"Fe": 4.7}, "chief_couplings": [{"pair": "Fe–Fe", "distance_Å": 3.93, "neighbours": 6, "spins": "opposed", "J_meV": -37.9}, {"pair": "Fe–Fe", "distance_Å": 7.85, "neighbours": 2, "spins": "parallel", "J_meV": 1.3}, {"pair": "Fe–Fe", "distance_Å": 7.87, "neighbours": 4, "spins": "parallel", "J_meV": 1.7}]}, "measured": ["Measured on LaFeO3 (Pnma): Curie-Weiss temperature -2000 K (very approximate, Curie-Weiss law poorly obeyed).", "Measured on LaFeO3 (perovskite, Pnma): Néel temperature 750 K (G-type).", "Measured on LaFeO3 (orthorhombic perovskite, Pnma): Néel temperature 740 K.", "Measured on LaFeO3 (Pnma): Néel temperature 740 K (bulk)."], "ground_state": {"method": "r²SCAN+U", "program": "our DFT code", "energy_above_hull_meV_per_atom": 0, "magnetic_order": "antiferromagnetic"}, "repeats": [{"of": "the spins' linear response", "report": ["Exchange couplings from the energies of collinear orders, by VASP with r²SCAN, with the relaxed crystal held. 15 runs were made, in cells of up to 20 atoms, of which 4 are left out, for moments that changed their sizes or directions. The k-meshes have 24 to 48 points. Each moment's size is set against that in the ground state's own order, as the first code found it.", "That leaves too few to fix the couplings, so there are no values. Spins that turn over or change size with their order don't follow a Heisenberg model.", "In VASP the ground state's own order ends with 0.29 to 0.29 times the first code's moments, so the first code's values aren't borne out."]}], "notes_on_the_results": {"notes": ["In this calculation it is an insulator.", "All of one atom's couplings add up to: Fe +239 meV. In such a sum each counts as positive where it favours this order. The model fades them out between 7 and 14 Å, and each sum is of the faded ones, though the chief couplings are given whole. In the model, parallel spins lie 230 meV per spin above this order, with the structure held.", "In the model this order is stable against every small turn, so no spiral, canting or other order lies lower."]}, "run_times": {"this_property": ["Our DFT code, r²SCAN single point (10 atoms, 5×5×5 k-mesh, spin-polarised, light settings): 9 s on 4 vCPUs (AMD EPYC).", "Our DFT code, r²SCAN single point with exchange couplings (10 atoms, 192 k-points, spin-polarised): 2.0 min on 16 vCPUs (AMD EPYC).", "UppASD, classical Heisenberg Monte Carlo temperature scan with the model's ground state and spin waves (2 spins and 178 couplings per cell, supercells of some thousands of spins): 23 s on 16 vCPUs (AMD EPYC).", "Together these used 40 vCPU-minutes."]}}